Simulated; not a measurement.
{"series": "Al through sheets with one metal vacancy", "what_changes": "the sheet", "about": "These values are gathered from the members' own records, and the series may have further members that aren't given here. A pair of members is compared in the methods that have both. The methods disagree on it if two put it in opposite orders, each by more than any stated margin, and it's otherwise too close to tell if one is within that margin. Signs are counted likewise. A percentage is null where the mean size is within the margin. Agreement between methods doesn't show that they're right.", "quantities": [{"quantity": "the barrier for one neutral atom to pass through, from where it lands on the upper face (0 where it falls into the opening; a low one can hide a deep trap, as it leaves out the energy to get away), in eV", "methods_and_checks": ["Plane-wave PAW DFT in our DFT code, on a neutral, free-standing sheet. r²SCAN+rVV10 (in TaS₂ and NbS₂, rev-vdW-DF2) relaxed the minima and paths, which the learned potential PET-MAD-S 1.6 proposed, and the other functionals are single points at its structures. The barriers are unchecked, as we found no measured one for a metal's passage through a known opening. Against related measurements, mostly on supported sheets or bulk crystals, r²SCAN+rVV10 missed two of our marks. Taking a top under the free atom's energy plus 0.3 eV as passable, it gave 4 of 5 reported outcomes (3 of them inferred with DFT's help), but not the only one that was blocked, Au at bilayer silica. For K on graphene it gave a binding 46% (0.46 eV) stronger, and a height just over 7% lower, than those on graphite, against marks of 25% and 7%. It met our marks on 6 bond lengths in graphene's holes (1.2% off on average; 4 are EXAFS fits of N-doped carbon powders) and on adatoms' sites and magnetism (5 of 6 right, but not Co's site). The search can miss a lower path or minimum. A second one, with other random starts and twice the effort, moved 5 of 58 random cases' barriers by over 0.1 eV: one down by 0.4 eV (53%), and four up by 8 to 14%. Another learned potential led DFT to a barrier over 0.1 eV lower in 2 of 27 (by 4 to 5%), and to such a deeper minimum in 1 of 28 (by 7% of its binding). Cells about twice as large moved 10 barriers by 0.05 eV on average (1.5% of their mean, but 45% of the smallest), and their binding energies by up to 7%, though the cases that depend most on the k-mesh weren't among them. In 4 cases VASP, on the same structures, differed by up to 0.02 eV in the barrier (at most 8%) and up to 0.13 eV in the binding energy (29% of that one)."], "members": [{"member": "monolayer 1H-MoSe₂", "note": "From above the atom relaxes as far as it does from below, so no barrier was found on the way in. What holds it back is the depth of its minimum. In r²SCAN+rVV10 the opening holds the atom 5.8 eV more tightly than the perfect sheet does, so getting away costs more than passing.", "r²SCAN+rVV10": 0.0}, {"member": "monolayer 1H-MoS₂", "note": "From above the atom relaxes as far as it does from below, so no barrier was found on the way in. What holds it back is the depth of its minimum. In r²SCAN+rVV10 the opening holds the atom 6.5 eV more tightly than the perfect sheet does, so getting away costs more than passing.", "r²SCAN+rVV10": 0.0}, {"member": "monolayer 1H-MoTe₂", "note": "From above the atom relaxes as far as it does from below, so no barrier was found on the way in. What holds it back is the depth of its minimum. Another drop stopped further out, at a height of 3.7 Å and 3.3 eV higher in r²SCAN+rVV10, and the hop in from there wasn't climbed. In r²SCAN+rVV10 the opening holds the atom 4.0 eV more tightly than the perfect sheet does, so getting away costs more than passing.", "r²SCAN+rVV10": 0.0}, {"member": "monolayer 1H-TaS₂", "note": "A negative barrier means that those single points put the top's structure under the landing's, so that they show no barrier at that structure. In rev-vdW-DF2 the opening holds the atom 3.5 eV more tightly than the perfect sheet does, so getting away costs more than passing.", "RPBE": 0.01}, {"member": "monolayer 1H-WSe₂", "note": "From above the atom relaxes as far as it does from below, so no barrier was found on the way in. What holds it back is the depth of its minimum. In r²SCAN+rVV10 the opening holds the atom 6.0 eV more tightly than the perfect sheet does, so getting away costs more than passing.", "r²SCAN+rVV10": 0.0}, {"member": "monolayer 1H-WS₂", "note": "From above the atom relaxes as far as it does from below, so no barrier was found on the way in. What holds it back is the depth of its minimum. In r²SCAN+rVV10 the opening holds the atom 6.5 eV more tightly than the perfect sheet does, so getting away costs more than passing.", "r²SCAN+rVV10": 0.0}, {"member": "monolayer 1T-PtSe₂", "note": "A trap lies on the path, out of which the atom has to climb about 4.2 eV in r²SCAN+rVV10, more than the barrier from above. On the way from below the atom meets a trap, out of which it has to climb about 5.0 eV in r²SCAN+rVV10, more than the barrier from that side. ", "r²SCAN+rVV10": 0.25, "HSE06+rVV10": 0.22, "rev-vdW-DF2": 0.21, "RPBE": 0.23}]}, {"quantity": "the atom's binding energy in the deepest minimum that was found at the opening with the sheet's atoms in their places, from the free atom (positive where it binds), in eV", "methods_and_checks": ["Plane-wave PAW DFT in our DFT code, on a neutral, free-standing sheet. r²SCAN+rVV10 (in TaS₂ and NbS₂, rev-vdW-DF2) relaxed the minima and paths, which the learned potential PET-MAD-S 1.6 proposed, and the other functionals are single points at its structures. The barriers are unchecked, as we found no measured one for a metal's passage through a known opening. Against related measurements, mostly on supported sheets or bulk crystals, r²SCAN+rVV10 missed two of our marks. Taking a top under the free atom's energy plus 0.3 eV as passable, it gave 4 of 5 reported outcomes (3 of them inferred with DFT's help), but not the only one that was blocked, Au at bilayer silica. For K on graphene it gave a binding 46% (0.46 eV) stronger, and a height just over 7% lower, than those on graphite, against marks of 25% and 7%. It met our marks on 6 bond lengths in graphene's holes (1.2% off on average; 4 are EXAFS fits of N-doped carbon powders) and on adatoms' sites and magnetism (5 of 6 right, but not Co's site). The search can miss a lower path or minimum. A second one, with other random starts and twice the effort, moved 5 of 58 random cases' barriers by over 0.1 eV: one down by 0.4 eV (53%), and four up by 8 to 14%. Another learned potential led DFT to a barrier over 0.1 eV lower in 2 of 27 (by 4 to 5%), and to such a deeper minimum in 1 of 28 (by 7% of its binding). Cells about twice as large moved 10 barriers by 0.05 eV on average (1.5% of their mean, but 45% of the smallest), and their binding energies by up to 7%, though the cases that depend most on the k-mesh weren't among them. In 4 cases VASP, on the same structures, differed by up to 0.02 eV in the barrier (at most 8%) and up to 0.13 eV in the binding energy (29% of that one)."], "members": [{"member": "monolayer 1H-MoSe₂", "r²SCAN+rVV10": 7.18, "HSE06+rVV10": 7.64, "rev-vdW-DF2": 6.41, "RPBE": 6.04}, {"member": "monolayer 1H-MoS₂", "r²SCAN+rVV10": 8.08, "HSE06+rVV10": 8.74, "rev-vdW-DF2": 7.2, "RPBE": 6.81}, {"member": "monolayer 1H-MoTe₂", "r²SCAN+rVV10": 5.45, "HSE06+rVV10": 5.78, "rev-vdW-DF2": 4.93, "RPBE": 4.62}, {"member": "monolayer 1H-TaS₂", "rev-vdW-DF2": 6.9, "r²SCAN+rVV10": 7.53, "RPBE": 6.61}, {"member": "monolayer 1H-WSe₂", "r²SCAN+rVV10": 6.91, "HSE06+rVV10": 7.45, "rev-vdW-DF2": 6.09, "RPBE": 5.74}, {"member": "monolayer 1H-WS₂", "r²SCAN+rVV10": 7.55, "HSE06+rVV10": 8.09, "rev-vdW-DF2": 6.77, "RPBE": 6.37}, {"member": "monolayer 1T-PtSe₂", "r²SCAN+rVV10": 7.82, "HSE06+rVV10": 7.96, "rev-vdW-DF2": 6.96, "RPBE": 6.6}], "agreement": {"margin": 0.1, "all methods": {"on_each_member's_sign": {"agree": 7, "disagree": 0}, "on_each_pair's_order": {"agree": 18, "disagree": 1, "too_close_to_tell": 2}}, "rev-vdW-DF2 against r²SCAN+rVV10": {"on_each_member's_sign": {"agree": 7, "disagree": 0}, "on_each_pair's_order": {"agree": 19, "disagree": 0, "too_close_to_tell": 2}, "mean_difference": -0.751, "mean_absolute_difference_as_percent_of_the_mean_size": 10.4, "mean_absolute_difference_in_changes_between_members_as_percent_of_their_mean_size": 15.8}, "RPBE against r²SCAN+rVV10": {"on_each_member's_sign": {"agree": 7, "disagree": 0}, "on_each_pair's_order": {"agree": 19, "disagree": 0, "too_close_to_tell": 2}, "mean_difference": -1.1, "mean_absolute_difference_as_percent_of_the_mean_size": 15.3, "mean_absolute_difference_in_changes_between_members_as_percent_of_their_mean_size": 19.4}, "HSE06+rVV10 against r²SCAN+rVV10": {"on_each_member's_sign": {"agree": 6, "disagree": 0}, "on_each_pair's_order": {"agree": 14, "disagree": 1}, "mean_difference": 0.445, "mean_absolute_difference_as_percent_of_the_mean_size": 6.2, "mean_absolute_difference_in_changes_between_members_as_percent_of_their_mean_size": 20.4}}}]}